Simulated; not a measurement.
{"formula": "Ba2GaGeN", "space_group": "P2_1/m", "property": "Seebeck coefficient against doping and temperature", "of": {"carriers": "electrons"}, "method": {"name": "Boltzmann equation at a constant relaxation time, on r²SCAN's bands with spin–orbit coupling and without rVV10", "program": "The DFT code and BoltzTraP2 26.3.1", "known_error": "In our tests on six undoped semimetals at 300 K, it had the wrong sign in four, and missed the measured coefficients by 9 to 177 μV/K. In later tests with the DFT code on ScAs and WSi₂, whose bands overlap by over 1 eV, it had the right signs, and missed their small coefficients by up to 7 μV/K. In our tests on 18 doped crystals with gaps under 1 eV in r²SCAN, it missed 76 measured coefficients by 24 μV/K in the median, and nine in ten by under 100. Our checks add no k-points between the lines that a note describes, so a value can occasionally be off by several times what they show, above all where many bands cross near an edge, as in a supercell."}, "notes": ["The undoped values hang on the gap, and the coefficient above all on the assumption that electrons and holes have the same relaxation time.", "Each mass is that of one parabolic band with as many electrons and the same conductivity or Seebeck coefficient. Those are of the electrons alone, and count the undoped crystal's own among them.", "The values without an axis are for grains of all orientations side by side. In so low a symmetry the axes are the conductivity's principal ones, which are found anew at each doping and temperature.", "While one sign of carrier conducts, the coefficient depends on how the relaxation time changes with energy, and not on its length. The second set of values has scattering in proportion to the density of states, which in doped crystals missed measurements by more, nearly always falling short, and sometimes had the wrong sign.", "The highest power factor is sought among the dopings of 10¹⁷ to 10²¹ per cm³ that give the coefficient the carriers' own sign, and leave the Fermi level within 0.5 eV of the gap.", "Doping only moves the Fermi level in the static crystal's bands, which is crude at 10²¹ per cm³. Phonon drag and polarons are left out, and whether the crystal can be so doped or so heated isn't calculated."], "caution": "Some of these results are doubtful; see the notes after them.", "structure": {"cell": {"a": 7.246, "b": 4.184, "c": 9.265, "beta": 108.86}, "sites": [["Ba", "2e", 0.1887, 0.25, 0.3819], ["Ba", "2e", 0.2033, 0.25, 0.9609], ["Ga", "2e", 0.5398, 0.25, 0.754], ["Ge", "2e", 0.6575, 0.25, 0.297], ["N", "2e", 0.8146, 0.25, 0.8281]], "relaxed_in": "r²SCAN+rVV10", "starting_structure": "a measured one from the Crystallography Open Database"}, "values": {"net_doping_per_cm3": [1e+18, 1e+19, 1e+20, 1e+21], "seebeck_coefficient_microvolt_per_K": {"300 K": [73, -209, -119, -29], "600 K": [76, 30, -154, -59], "900 K": [55, 41, -86, -85]}, "seebeck_coefficient_with_scattering_by_density_of_states_microvolt_per_K": {"300 K": [51, -178, -83, -2], "600 K": [89, 54, -102, -10], "900 K": [76, 68, -24, -25]}, "seebeck_coefficient_by_axis_microvolt_per_K": {"best conducting": {"300 K": [197, -145, -118, -35], "600 K": [161, 128, -127, -73], "900 K": [130, 120, -14, -104]}, "second": {"300 K": [-244, -277, -117, -23], "600 K": [-168, -200, -180, -42], "900 K": [-160, -170, -190, -59]}, "third": {"300 K": [-250, -271, -122, -28], "600 K": [-225, -217, -184, -54], "900 K": [-210, -207, -193, -75]}}, "conductivity_over_relaxation_time_1e18_per_ohm_m_s": {"300 K": [0.42, 0.68, 5.7, 44], "600 K": [3.2, 3.1, 5.9, 42], "900 K": [7.5, 7.4, 8.2, 40]}, "conductivity_over_relaxation_time_by_axis_1e18_per_ohm_m_s": {"best conducting": {"300 K": [0.91, 1.0, 7.9, 65], "600 K": [7.3, 6.6, 8.7, 65], "900 K": [17, 16, 14, 64]}, "second": {"300 K": [0.24, 0.7, 6.4, 45], "600 K": [1.7, 1.9, 6.2, 41], "900 K": [3.8, 4.0, 6.8, 37]}, "third": {"300 K": [0.11, 0.29, 2.8, 22], "600 K": [0.74, 0.86, 2.8, 21], "900 K": [1.7, 1.8, 3.2, 19]}}, "undoped_seebeck_coefficient_microvolt_per_K": {"300 K": 131, "600 K": 80, "900 K": 57}, "undoped_seebeck_coefficient_with_scattering_by_density_of_states_microvolt_per_K": {"300 K": 104, "600 K": 93, "900 K": 77}, "undoped_seebeck_coefficient_by_axis_microvolt_per_K": {"best conducting": {"300 K": 238, "600 K": 164, "900 K": 132}, "second": {"300 K": -191, "600 K": -163, "900 K": -159}, "third": {"300 K": -257, "600 K": -226, "900 K": -211}}, "undoped_conductivity_over_relaxation_time_1e18_per_ohm_m_s": {"300 K": 0.44, "600 K": 3.3, "900 K": 7.6}, "undoped_conductivity_over_relaxation_time_by_axis_1e18_per_ohm_m_s": {"best conducting": {"300 K": 1.0, "600 K": 7.4, "900 K": 17}, "second": {"300 K": 0.22, "600 K": 1.6, "900 K": 3.8}, "third": {"300 K": 0.097, "600 K": 0.73, "900 K": 1.7}}, "undoped_carriers_of_each_sign_per_cm3": {"300 K": 2.6e+18, "600 K": 2.1e+19, "900 K": 5.5e+19}, "fermi_level_above_the_conduction_band_bottom_eV": {"300 K": [-0.05, -0.02, 0.07, 0.33], "600 K": [-0.06, -0.04, 0.05, 0.32], "900 K": [-0.06, -0.05, 0.02, 0.3]}, "conductivity_mass_in_electron_masses": {"300 K": [0.49, 0.49, 0.5, 0.64], "600 K": [0.51, 0.51, 0.52, 0.66], "900 K": [0.55, 0.55, 0.56, 0.71]}, "seebeck_mass_in_electron_masses": {"300 K": [0.96, 0.96, 0.96, 0.98], "600 K": [0.96, 0.96, 0.96, 1.0], "900 K": [0.97, 0.97, 0.98, 1.0]}, "highest_power_factor_over_relaxation_time_1e10_W_per_m_K2_s": {"300 K": 8.0, "600 K": 20, "900 K": 32}, "doping_at_that_power_factor_per_cm3": {"300 K": 9e+19, "600 K": 3e+20, "900 K": 6e+20}, "seebeck_coefficient_at_that_power_factor_microvolt_per_K": {"300 K": -128, "600 K": -117, "900 K": -112}, "gap_of_these_bands_eV": 0.12}, "ground_state": {"method": "r²SCAN+rVV10", "program": "dft", "energy_above_hull_meV_per_atom": 0, "magnetic_order": "none"}, "notes_on_the_results": {"notes": ["The undoped crystal's own electrons and holes change the coefficient by 10 μV/K or more up to 10¹⁹ per cm³ at 300 K, up to 10²⁰ at 600 K and up to 10²⁰ at 900 K, and the second set's often at heavier doping and lower temperature too. Those values, of which some even have their sign reversed, hang on the gap, and on giving electrons and holes the same relaxation time. r²SCAN usually makes a gap too narrow. HSE06 gives these bands a gap of 0.37 eV.", "The bands have a gap of 0.12 eV, against a gap of 0.12 eV without spin–orbit coupling. A narrow gap or an overlap can change much with the method, and these results with it.", "Within 0.3 eV of their bottom, the conduction bands have minima at a point near k = (0.5, 0.45, −0.5) (2 valleys). Here k is in the reciprocal axes of the conventional cell. Valleys with a barrier of under 15 meV between them count as one. Where two bands cross, the interpolation can make the crossing look like a valley.", "The sums count the calculated bands' states within 1.2 eV of the band edges, with BoltzTraP2's limit on the Fermi function's argument (fd._FD_XMAX) set to 60. For the second set, our script finds the mean squared velocity at each energy in bins of 0.005 meV, on up to eight randomly shifted k-meshes.", "BoltzTraP2 interpolated the bands from 1,598 k-points that symmetry leaves distinct, and misses further points near the edges by about 1 meV. The crystal's lattice planes lie up to 8.8 Å apart, so each k-point near a band edge was put on a line of 12 across the zone, at right angles to those planes. As a check, the sums were repeated with lines of half as many, and with a Fourier series that is smoother from one line to the next, and on a coarser mesh of the interpolated bands, each time with other random shifts. That changes the given tables of Seebeck coefficients and conductivities by 4% or less, with a coefficient's size taken as at least 86 μV/K and at most 500.", "The remaining notes are on the crystal's structure and ground state.", "In r²SCAN+rVV10, a gap as narrow as this crystal's is often half the real one, or less."]}, "run_times": {"this_property": ["r²SCAN single point, 2 runs (10 atoms): 8 s (36 k-points) and 14 s (144 k-points) on 4 vCPUs (AMD EPYC).", "r²SCAN single point with band energies (10 atoms, 96 k-points, bands at 160 k-points): 14 s on 16 vCPUs (AMD EPYC).", "r²SCAN single point with band energies, 2 runs (10 atoms, 96 k-points): 13 s (bands at 15 k-points) and 14 s (bands at 22 k-points) on 4 vCPUs (AMD EPYC).", "r²SCAN+SOC single point with band energies, 9 runs (10 atoms, 72 k-points): from 27 s (bands at 46 k-points) to 2.6 min (bands at 214 k-points) on 16 vCPUs, summing to 12 min.", "BoltzTraP2, band interpolation and Boltzmann transport, 4 runs (10 atoms, 7 bands): from 27 s to 85 s (both of those: 1,598 irreducible k-points) on 4 vCPUs (AMD EPYC), summing to 3.7 min.", "BoltzTraP2, band interpolation and search for valleys (10 atoms, 7 bands, 538 irreducible k-points): 13 s on 4 vCPUs (Intel Xeon).", "Together these used 3.7 vCPU-hours."]}}